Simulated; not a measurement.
{"formula": "PbY2O5", "space_group": "Pbam", "property": "refractive index and optical absorption", "method": {"name": "r²SCAN by independent particles, moved to HSE06's gap, without excitons, local fields, phonons or spin–orbit coupling", "program": "dft", "known_error": "In our tests on 54 crystals with direct gaps over 1.2 eV, it missed the refractive index measured below the gap by 3% on average, while Abbe numbers were about a quarter too high, and absorption near the edge was often only half the measured."}, "notes": ["If p, d or f levels of Pb form a band edge, spin–orbit coupling mixes them, which can brighten a weak or forbidden transition, though not one that parity forbids, and can shrink the spread between polarisations.", "The onsets share the error of HSE06's gap. In our tests on 150 semiconductors to which it gave 1 to 4 eV, HSE06 missed the measured gap by 0.3 eV on average, and was up to about 1 eV too narrow in ionic ones.", "The remaining notes are on the crystal's structure and ground state.", "The gap in r²SCAN is typically 20 to 30% too narrow, by our tests."], "values": {"refractive_index_at_long_wavelengths": 2.19, "electronic_permittivity": 4.78, "refractive_index_at_589_nm": 2.27, "refractive_index_at_589_nm_by_polarisation": {"along a": 2.2, "along b": 2.33, "along c": 2.28}, "birefringence_at_long_wavelengths": 0.129, "birefringence_at_589_nm": 0.127, "abbe_number": null, "onset_of_direct_absorption_at_1_per_μm_eV": 2.65, "onset_above_band_gap_eV": 0.23, "onset_of_direct_absorption_at_10_per_μm_eV": 4.03, "direct_absorption_at_589_nm_per_μm": 0, "efficiency_of_an_ideal_solar_cell_0.5_μm_thick_by_direct_absorption_percent": 8.2}, "structure": {"cell": {"a": 6.241, "b": 9.63, "c": 3.306}, "sites": [["Pb", "2a", 0, 0, 0], ["Y", "4h", 0.0255, 0.3312, 0.5], ["O", "2c", 0, 0.5, 0], ["O", "4g", 0.1753, 0.8016, 0], ["O", "4h", 0.1655, 0.0991, 0.5]], "relaxed_in": "r²SCAN", "starting_structure": "a calculated one from the Alexandria database"}, "ground_state": {"method": "r²SCAN", "program": "dft", "energy_above_hull_meV_per_atom": 25, "magnetic_order": "none"}, "notes_on_the_results": {"notes": ["Every transition is moved up by 0.95 eV, which makes the least direct gap 2.55 eV, as in HSE06. The band gap in HSE06 is 2.42 eV, and without phonons nothing is absorbed between the two.", "The transition across r²SCAN's least direct gap, at Γ, is weak: its Kane energy 2|p|²/m is 0.74 eV, as a mean over polarisations (2.2 along a, 0.00 along b and 0.00 along c). The first transition at that point whose mean Kane energy is 1 eV or more lies 0.55 eV higher.", "Some polarisation reaches 1 per μm at 2.57 eV, and at 3.25 eV all of them do, a spread of 0.68 eV. By axis, it is first reached at 2.57 eV along a, 3.08 eV along b and 3.25 eV along c.", "Up to 10 eV, the mean ε₂, smoothed by 0.1 eV, has a peak of 3.1 at 6.1 eV.", "The mean index rises by 0.1011 from 656 to 486 nm, for an Abbe number of 12.6, which doesn't count, since the crystal absorbs at or near those wavelengths.", "Sunlight (AM1.5G) offers 7.2 mA/cm² above the band gap of 2.42 eV, of which a film 500 nm thick on a mirror, with no reflection at its front, absorbs 4.2 by direct transitions. With only the radiative loss of a perfect absorber with that gap, a film's efficiency would be 8.2%."]}, "run_times": {"this_property": ["HSE06 single point with band energies (16 atoms, 72 k-points, bands at 4 k-points): 12 s on 16 vCPUs (AMD EPYC).", "r²SCAN single point with independent-particle optics (16 atoms, 108 k-points, 131 bands, k·p interpolation between the k-points): 1.9 min on 4 vCPUs (Intel Xeon).", "r²SCAN single point with independent-particle optics (16 atoms, 108 k-points, 1 k-point for the optics, 43 empty bands): 34 s on 4 vCPUs (Intel Xeon).", "Together these used 13 vCPU-minutes."]}}